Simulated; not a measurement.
{"formula": "La2CuAgSi2", "space_group": "P-6m2", "property": "Bader charges", "method": {"name": "r²SCAN, with Bader's analysis of the density", "program": "our DFT code", "known_error": "In our tests on over 100 crystals, our DFT code's and VASP's mean charges of an element differed by 0.01 e in the median, and by about 0.3 e at most, in perchlorates, where our DFT code's match a calculation with all the electrons."}, "notes": ["Sites are numbered by element in the order of the structure's list, and are given only where an element's atoms differ by 0.05 e or more.", "A Bader charge is not an oxidation state: in a salt it's usually smaller, and in an alloy it also counts how the atoms share the space.", "Our own script averages the atoms' charges, and gives any maximum of the density on a bond between two like atoms of a non-metal or metalloid to those atoms.", "Electrons between the atoms, as in an electride, count as an atom's unless the density has a maximum there."], "values": {"mean_charges_e": {"La": 1.58, "Cu": -0.43, "Ag": -0.7, "Si": -1.01}, "charges_of_unlike_sites_e": {"Si1": -0.86, "Si2": -1.16}, "mean_basin_volumes_Å3": {"La": 22.5, "Cu": 18.3, "Ag": 22.5, "Si": 25.1}}, "structure": {"cell": {"a": 4.362, "c": 8.247}, "sites": [["La", "2g", 0, 0, 0.2445], ["Cu", "1c", "1/3", "2/3", 0], ["Ag", "1f", "2/3", "1/3", 0.5], ["Si", "1d", "1/3", "2/3", 0.5], ["Si", "1e", "2/3", "1/3", 0]], "relaxed_in": "r²SCAN", "starting_structure": "a calculated one from the Open Quantum Materials Database"}, "ground_state": {"method": "r²SCAN", "program": "our DFT code", "energy_above_hull_meV_per_atom": 26, "magnetic_order": "none"}, "run_times": {"this_property": ["Our DFT code, r²SCAN single point with Bader charges (6 atoms, 864 k-points): 22 s on 4 vCPUs (AMD EPYC)."]}}